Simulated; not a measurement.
{"material": "amorphous Zr₈₃Hf₁₀Al₇ oxide", "family": "amorphous high-κ oxides", "design": {"base": "Zr", "second": "Hf", "second_percent": 10, "third": "Al", "third_percent": 7, "fourth": null, "fourth_percent": 0, "nitrogen": 0}, "nominal_atomic_percent": {"Al": 2.36, "Hf": 3.37, "O": 66.27, "Zr": 27.99}, "method": "One cell of this glass, which learned potentials quenched from the melt and DFT then relaxed. One cell's values scatter about the glass's. Springs kept the hot anions from pairing. So fast a quench leaves more disorder than a real glass has, and the composition may really crystallise or unmix. VASP then calculated the cells in r²SCAN+rVV10 at one k-point, without spin. A cell counts as relaxed if no force is over 0.15 eV/Å. A learned potential proposes how the ions follow a strain or a field, and directions in which it slides are pinned. That can leave one cell's modulus a fifth too high. The moduli are Voigt's averages, an upper bound. Neighbours are counted within 1.32 times the cation's usual distance to its three nearest anions, and their means are over the cations. The mean bond length averages each kind of bond's median. The formation energy is from the elements' crystals and molecules, whose runs had their own cutoff and k-meshes, with no correction. The electrons' responses are plain r²SCAN's. The spectrum is of independent electrons on a finer mesh, with the empty bands raised by HSE06's shift. Tauc's line is fitted where α is 30,000 to 200,000 per cm, and no gap is given where it ends well below the cells' lowest transitions. The index is at 633 nm, from ε∞ in a finite field, with that spectrum's dispersion.", "check_against_measurements": {"summary": "Against measurements on dense films and bulk glasses of oxides and oxynitrides, this method's mean error, and its root-mean-square error in a change, were: density 1% low and 5% (45 cases); Young's modulus 18% low and 21% (29 cases); index 1% high and 3% (34 cases); dielectric constant κ 3% low and 37% (76 cases); Tauc gap 13% low and 23% (31 cases, and 1 with no value). Over amorphous materials of all sorts, they were 1% high and 2% for 50 bond lengths, and 1% high and 13% for 53 coordination numbers. No formation energy or thermal conductivity was compared.", "properties": {"density": {"bar": "met", "least_change_taken_as_resolved": "12%"}, "Young's modulus": {"bar": "missed, with an error in a change of 21% (23% among films), against a bar of 11% and 64% for predicting no change", "least_change_taken_as_resolved": "26%"}, "refractive index": {"bar": "missed, with an error in a change of 4.1% among films, against a bar of 3.5% and 19% for predicting no change", "least_change_taken_as_resolved": "7%"}, "dielectric constant κ": {"bar": "missed, with an error in a change of 37% (45% among films), against a bar of 15% and 90% for predicting no change", "least_change_taken_as_resolved": "57%"}, "Tauc gap": {"bar": "missed, with an error in a change of 23%, against a bar of 9% and 39% for predicting no change", "least_change_taken_as_resolved": "26%"}, "mean bond length": {"bar": "missed, with an error in a change of 2.7% among films, against a bar of 2% and 22% for predicting no change", "least_change_taken_as_resolved": "4%"}, "mean coordination number": {"bar": "missed, with an error in a change of 13% (15% among films), against a bar of 10% and 69% for predicting no change", "least_change_taken_as_resolved": "17%"}}}, "known_limit": "In the comparison with measurements, five of nine films with much La or Zr had a calculated κ of 1.6 to 1.8 times the measured one, though two of LaLuO₃ had a third too little. So a rise in κ that comes from adding either may not be real.", "atoms_in_the_cell": {"Al": 2, "Hf": 4, "O": 67, "Zr": 28}, "density_g_per_cm3": 5.596, "youngs_modulus_gpa": 96.11, "mean_coordination": 6.147, "mean_bond_length_angstrom": 2.107, "formation_energy_ev_per_atom": -3.622, "bulk_modulus_gpa": 106.082, "shear_modulus_gpa": 35.623, "failures": [], "structure_from_the_learned_potential": {"cubic_cell_side_angstrom": 10.916, "positions_angstrom": {"Al": [[8.31, 3.247, 8.865], [10.15, 0.695, 1.981]], "Hf": [[1.398, 7.235, 9.334], [2.57, 7.532, 5.648], [6.3, 8.297, 10.111], [2.564, 10.38, 3.094]], "O": [[1.364, 2.822, 8.275], [0.787, 5.029, 7.059], [10.349, 6.707, 8.951], [9.806, 2.286, 8.762], [2.114, 10.711, 7.561], [6.961, 3.513, 7.726], [9.155, 4.624, 7.831], [7.982, 7.804, 0.129], [6.401, 5.608, 10.777], [8.812, 2.702, 5.961], [6.74, 8.732, 5.895], [3.031, 1.278, 2.118], [4.531, 4.453, 8.034], [0.01, 0.992, 6.577], [8.095, 2.927, 2.187], [7.369, 7.093, 8.648], [7.561, 6.06, 3.77], [0.361, 4.385, 2.625], [10.425, 2.128, 1.019], [5.349, 7.951, 0.947], [5.89, 9.397, 8.363], [2.002, 0.77, 10.473], [5.996, 4.662, 2.179], [6.008, 5.756, 6.028], [4.08, 3.473, 3.862], [4.86, 7.143, 9.044], [2.277, 5.939, 2.919], [3.614, 2.374, 6.956], [4.037, 8.401, 6.789], [1.41, 3.114, 5.535], [3.034, 5.564, 5.611], [10.036, 4.767, 5.293], [10.177, 9.204, 6.717], [8.571, 10.486, 8.491], [2.367, 3.286, 0.163], [9.925, 1.164, 3.654], [7.286, 1.975, 9.854], [10.465, 0.303, 10.215], [5.911, 0.921, 6.97], [6.778, 3.531, 4.674], [2.676, 9.166, 1.411], [4.38, 0.82, 9.342], [7.184, 8.525, 2.8], [3.564, 0.635, 4.689], [0.683, 6.882, 5.029], [8.744, 5.809, 1.277], [8.323, 0.142, 5.422], [6.637, 10.209, 10.856], [5.046, 6.797, 3.308], [8.538, 6.714, 6.214], [6.589, 0.806, 3.551], [1.187, 6.963, 0.407], [1.301, 10.629, 4.698], [0.351, 9.053, 9.458], [2.889, 8.497, 3.919], [9.657, 8.778, 4.018], [5.48, 1.861, 1.367], [8.389, 4.086, 10.447], [8.561, 0.081, 1.469], [0.053, 4.372, 10.822], [0.617, 10.526, 1.975], [3.626, 5.815, 0.758], [2.833, 8.891, 9.705], [4.67, 10.305, 2.632], [4.982, 3.317, 10.245], [1.44, 7.63, 7.321], [2.479, 5.504, 9.154]], "Zr": [[8.099, 1.946, 4.206], [7.907, 4.651, 6.074], [5.279, 2.429, 8.172], [8.656, 6.176, 10.011], [6.625, 3.495, 0.689], [9.661, 4.023, 1.49], [4.477, 5.374, 9.889], [1.079, 4.971, 4.468], [8.029, 7.835, 4.547], [10.471, 6.609, 6.807], [6.515, 10.215, 2.037], [8.342, 0.392, 10.361], [7.202, 10.437, 6.962], [4.684, 1.653, 3.357], [2.133, 1.176, 6.041], [10.575, 3.186, 6.913], [3.718, 1.788, 0.207], [5.333, 4.963, 4.146], [10.687, 10.496, 8.139], [3.789, 9.934, 8.375], [1.694, 5.124, 1.047], [3.553, 7.434, 2.138], [10.238, 10.382, 4.971], [6.856, 6.615, 1.834], [0.578, 2.389, 10.161], [2.655, 4.225, 7.346], [1.291, 9.916, 0.117], [5.855, 7.378, 7.208]]}}, "structure_relaxed_by_dft": {"cubic_cell_side_angstrom": 10.925, "positions_angstrom": {"Al": [[8.3, 3.245, 8.87], [10.145, 0.696, 1.98]], "Hf": [[1.4, 7.233, 9.327], [2.584, 7.545, 5.643], [6.308, 8.299, 10.117], [2.548, 10.395, 3.103]], "O": [[1.36, 2.836, 8.292], [0.788, 5.054, 7.079], [10.367, 6.715, 8.948], [9.804, 2.301, 8.78], [2.109, 10.714, 7.569], [6.972, 3.481, 7.701], [9.14, 4.631, 7.863], [7.987, 7.79, 0.121], [6.403, 5.612, 10.786], [8.859, 2.733, 5.932], [6.744, 8.737, 5.912], [3.036, 1.282, 2.134], [4.553, 4.456, 8.043], [0.007, 0.996, 6.596], [8.102, 2.929, 2.197], [7.372, 7.09, 8.648], [7.577, 6.065, 3.764], [0.348, 4.381, 2.64], [10.409, 2.122, 1.002], [5.353, 7.972, 0.944], [5.9, 9.391, 8.365], [1.995, 0.772, 10.504], [5.999, 4.659, 2.18], [6.022, 5.763, 6.021], [4.088, 3.46, 3.879], [4.863, 7.145, 9.057], [2.29, 5.93, 2.931], [3.597, 2.372, 6.988], [4.048, 8.403, 6.792], [1.406, 3.128, 5.548], [3.051, 5.579, 5.626], [10.049, 4.816, 5.322], [10.199, 9.185, 6.721], [8.583, 10.497, 8.486], [2.364, 3.286, 0.19], [9.923, 1.154, 3.651], [7.268, 1.975, 9.835], [10.482, 0.296, 10.195], [5.88, 0.906, 6.985], [6.793, 3.542, 4.666], [2.681, 9.193, 1.413], [4.378, 0.811, 9.364], [7.189, 8.539, 2.787], [3.55, 0.638, 4.701], [0.71, 6.901, 5.031], [8.747, 5.803, 1.273], [8.328, 0.162, 5.449], [6.666, 10.212, 10.843], [5.055, 6.8, 3.297], [8.547, 6.736, 6.214], [6.598, 0.792, 3.559], [1.236, 6.987, 0.409], [1.292, 10.633, 4.713], [0.358, 9.047, 9.467], [2.909, 8.51, 3.913], [9.658, 8.792, 4.028], [5.499, 1.83, 1.371], [8.38, 4.079, 10.453], [8.569, 0.078, 1.451], [0.059, 4.385, 10.835], [0.615, 10.553, 1.98], [3.637, 5.818, 0.768], [2.838, 8.901, 9.704], [4.666, 10.318, 2.632], [4.973, 3.314, 10.275], [1.466, 7.654, 7.327], [2.487, 5.498, 9.158]], "Zr": [[8.099, 1.953, 4.207], [7.931, 4.666, 6.07], [5.284, 2.428, 8.193], [8.659, 6.164, 9.997], [6.626, 3.485, 0.702], [9.673, 4.028, 1.485], [4.48, 5.37, 9.906], [1.081, 4.978, 4.47], [8.016, 7.851, 4.54], [10.487, 6.654, 6.795], [6.507, 10.231, 2.014], [8.36, 0.404, 10.352], [7.194, 10.444, 6.973], [4.693, 1.635, 3.38], [2.119, 1.19, 6.055], [10.583, 3.215, 6.946], [3.72, 1.776, 0.222], [5.329, 4.968, 4.153], [10.712, 10.486, 8.141], [3.793, 9.942, 8.376], [1.701, 5.132, 1.06], [3.563, 7.457, 2.125], [10.237, 10.397, 4.977], [6.87, 6.617, 1.828], [0.588, 2.393, 10.17], [2.662, 4.243, 7.353], [1.287, 9.914, 0.122], [5.855, 7.373, 7.22]]}}, "run_times": ["melt and quench on the learned potential PET-MAD-S 1.6 (with VASP's single points, to correct its pressure), 6 runs (98 to 101 atoms): 5,197 to 9,145 s each on 4 vCPUs (AMD EPYC).", "r²SCAN+rVV10 relaxation in VASP, 6 runs (98 to 101 atoms): 273 to 505 s each on 16 vCPUs (AMD EPYC, Intel Xeon).", "r²SCAN response to a field in VASP, 4 runs (98 to 101 atoms): 923 to 2,390 s each on 16 vCPUs (AMD EPYC, Intel Xeon).", "r²SCAN+rVV10 force constants in VASP, 4 runs (98 to 101 atoms): 450 to 669 s each on 16 vCPUs (AMD EPYC).", "r²SCAN+rVV10 elastic constants in VASP, 6 runs (98 to 101 atoms): 580 to 1,474 s each on 16 vCPUs (AMD EPYC, Intel Xeon).", "HSE06 levels in VASP, 4 runs (98 to 101 atoms): 183 to 241 s each on 16 vCPUs (AMD EPYC, Intel Xeon).", "r²SCAN optical spectrum in VASP, 4 runs (98 to 101 atoms): 668 to 1,100 s each on 16 vCPUs (AMD EPYC)."]}